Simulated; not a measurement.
{"formula": "BaSrRhP", "space_group": "Amm2", "property": "relaxed structure and formation energy", "method": {"name": "r²SCAN+rVV10", "program": "dft"}, "notes": ["A learned potential took the relaxation's first steps, and DFT finished it. No distortion of lower symmetry was looked for, except any that an order of spins or orbitals brings, so the crystal may be unstable against one.", "The hull is built from a list of measured and predicted phases of these elements, in the same method. Most of those were relaxed by a learned potential and then loosely by DFT, which in a few left the potential's cell as it was.", "In our tests the cohesive energies of 22 transition metals missed by 0.4 eV per atom on average, and a compound carries its elements' errors in proportion.", "Our list of phases has no other structure of this formula, so none was compared."], "caution": "Some of these results are doubtful; see the notes after them.", "values": {"formation_energy_eV_per_atom": -0.862, "energy_above_hull_meV_per_atom": 35, "cohesive_energy_eV_per_atom": 4.25, "band_gap_eV": 0.0, "states_at_fermi_level_per_eV_per_atom": 0.13, "unenhanced_sommerfeld_coefficient_mJ_per_K2_per_mol_of_atoms": 0.31, "density_g_per_cm3": 5.62, "volume_Å3_per_atom": 26.53, "magnetic_order": "none", "dimensions_of_bonding": 3, "is_polar": true, "nearest_neighbours_Å": {"Rh–P": 2.42, "Sr–P": 2.98, "Ba–Rh": 2.99}, "neighbours": {"Ba": "3 Rh (1 at 2.99 and 2 at 3.07 Å), 4 P at 3.46 Å and 6 Sr (2 at 3.72 and 4 at 3.84 Å)", "Sr": "3 P (2 at 2.98 and 1 at 3.13 Å), 4 Rh at 3.42 Å and 6 Ba (2 at 3.72 and 4 at 3.84 Å)", "Rh": "2 P at 2.42 Å (140° apart) and 3 Ba (1 at 2.99 and 2 at 3.07 Å)", "P": "2 Rh at 2.42 Å (140° apart), 3 Sr (2 at 2.98 and 1 at 3.13 Å) and 4 Ba at 3.46 Å"}, "lowest_mixture_of_other_formulas": [{"formula": "SrRhP", "space_group": "P2_13", "share_of_atoms": 0.409, "formation_energy_eV_per_atom": -1.147, "structure_is_by_analogy": true}, {"formula": "Ba3Rh", "space_group": "C2/m", "share_of_atoms": 0.273, "formation_energy_eV_per_atom": -0.191, "structure_is_by_analogy": true}, {"formula": "Sr5P3", "space_group": "P6_3/mcm", "share_of_atoms": 0.182, "formation_energy_eV_per_atom": -1.217, "structure_is_by_analogy": true}, {"formula": "BaRhP", "space_group": "P2_13", "share_of_atoms": 0.136, "formation_energy_eV_per_atom": -1.136, "structure_is_by_analogy": true}], "energy_above_that_mixture_meV_per_atom": 35}, "structure": {"cell": {"a": 4.543, "b": 4.72, "c": 9.896}, "sites": [["Ba", "2a", 0, 0, 0], ["Sr", "2b", 0.5, 0, 0.2981], ["Rh", "2a", 0, 0, 0.6977], ["P", "2b", 0.5, 0, 0.614]], "relaxed_in": "r²SCAN+rVV10", "before_relaxation": {"source": "a calculated one from the Alexandria database", "space_group": "Amm2", "cell": {"a": 4.53, "b": 4.757, "c": 10.256}, "sites": [["Ba", "2a", 0, 0, 0], ["Sr", "2b", 0.5, 0, 0.2938], ["Rh", "2a", 0, 0, 0.6965], ["P", "2b", 0.5, 0, 0.611]]}}, "notes_on_the_results": {"notes": ["The states at the Fermi level are averaged over about 0.1 eV. Its bands overlap so little that this average may be what gives it most of them, so they and the Sommerfeld coefficient are only rough.", "Through its 4 P, Ba shares edges with 4 Ba and 2 Sr, and corners with 4 Ba (Ba–P–Ba 142°) and 8 Sr. Through its 3 P, Sr shares edges with 2 Ba, and corners with 8 Ba and 6 Sr (Sr–P–Sr 105 to 128°). That count leaves out Rh.", "The formation energy is relative to bcc Ba, fcc Sr (ferromagnetic in r²SCAN+rVV10, unlike the real metal; the moments lower that metal by about 8 meV per Sr atom), fcc Rh and black P (measured enthalpies usually start from red P or else from white P, which lies higher).", "No moments survive from a start with parallel spins.", "It has no gap, as the valence and conduction bands overlap, by at least 0.14 eV.", "Its bands, in r²SCAN+rVV10, touch or overlap only slightly, and that functional can close a real gap."], "on_the_method": {"known_error": "On compounds with a large volume per atom in our tests, it missed measured formation enthalpies by 0.06 eV per atom and volumes by 1.7% on average. Its competing phases and elements may have used any of our builds. Put on one zero, their energies agreed within 0.13 meV per atom in nine of ten, but about one magnetic run in fifty ended in another state."}}, "run_times": {"relaxation_and_ground_state": ["The learned potential PET-MAD, first guess at the structure, which DFT may not use (4 atoms): 17 s on 4 vCPUs (AMD EPYC).", "r²SCAN+rVV10 single point, 3 runs (4 atoms): from 13 s (96 k-points, spin-polarised) to 26 s (336 k-points, spin-polarised, light settings) on 4 vCPUs (Intel Xeon), summing to 54 s.", "r²SCAN+rVV10 relaxation, 2 runs (4 atoms): 6 s (420 k-points, 6 steps) and 54 s (2,000 k-points, 3 steps) on 16 vCPUs.", "r²SCAN+rVV10 single point with band energies, 2 runs (4 atoms, 432 k-points): 19 s (bands at 335 k-points) and 19 s (bands at 1,145 k-points) on 16 vCPUs (Intel Xeon).", "r²SCAN+rVV10 single point with band energies, 2 runs (4 atoms, 432 k-points): 11 s (bands at 10 k-points) and 17 s (bands at 11 k-points) on 4 vCPUs (Intel Xeon).", "Together these used 33 vCPU-minutes."]}}